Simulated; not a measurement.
{"material": "amorphous W₅₀Zr₅₀", "nominal_atomic_percent": {"W": 50.0, "Zr": 50.0}, "how_its_cells_were_made": "The learned potential PET-MAD-S 1.6 cooled 6 melts of about 100 atoms (starting temperature 2400 to 2700 K) at 19 to 22 K/ps, with its pressure corrected to DFT's, to 45% of their starting temperature, and then to 300 K in a few ps. VASP, in r²SCAN at one k-point, without spin, then relaxed each glass's atoms and volume at 0 K. So fast a quench leaves more disorder than a real glass has, and the composition may really crystallise or unmix.", "cell": "Number 5 of 6. One cell's values scatter about the glass's.", "atoms_in_the_cell": {"W": 50, "Zr": 50}, "structure": {"method": "A learned potential's quench, relaxed in r²SCAN by VASP.", "cubic_cell_side_angstrom": 12.551, "positions_angstrom": {"W": [[7.13, 7.18, 4.25], [0.93, 5.94, 8.23], [9.77, 2.83, 6.14], [9.58, 6.57, 2.84], [3.23, 8.8, 2.14], [4.38, 11.28, 3.22], [10.21, 10.36, 5.82], [2.77, 11.96, 5.47], [0.85, 11.25, 0.31], [0.78, 0.96, 4.67], [6.94, 11.66, 2.89], [11.16, 5.0, 4.36], [6.0, 8.47, 8.27], [9.71, 7.73, 5.43], [4.59, 3.27, 4.32], [8.1, 11.87, 0.26], [5.04, 7.57, 5.98], [12.07, 0.04, 11.01], [5.07, 2.92, 7.19], [7.63, 6.89, 6.97], [11.19, 2.22, 3.97], [5.96, 5.1, 5.69], [9.73, 11.47, 10.47], [8.96, 11.95, 7.78], [1.98, 10.38, 7.55], [5.88, 7.71, 11.49], [1.25, 8.44, 9.4], [4.02, 9.7, 9.23], [6.08, 5.19, 11.69], [3.28, 4.15, 11.38], [0.61, 6.27, 5.5], [6.51, 1.64, 2.9], [0.75, 8.78, 1.27], [6.39, 11.31, 7.93], [9.36, 0.96, 2.0], [7.15, 1.3, 7.57], [7.18, 2.8, 5.26], [6.42, 7.37, 1.65], [8.63, 5.12, 5.18], [2.85, 2.09, 5.97], [11.03, 7.63, 0.84], [11.12, 0.51, 6.26], [10.14, 1.34, 12.08], [11.9, 4.24, 9.2], [5.43, 9.04, 3.65], [9.01, 3.27, 3.28], [4.49, 10.17, 6.43], [0.25, 10.97, 5.69], [2.89, 7.8, 7.49], [3.29, 11.56, 0.67]], "Zr": [[4.02, 0.31, 8.17], [2.34, 8.77, 4.88], [2.7, 1.41, 11.81], [2.49, 3.34, 8.9], [0.85, 6.48, 2.61], [10.91, 6.77, 10.26], [3.66, 6.51, 0.6], [8.67, 9.39, 2.88], [7.27, 10.17, 10.3], [7.88, 6.6, 9.83], [11.14, 11.83, 3.53], [5.82, 9.93, 0.79], [1.46, 11.09, 2.98], [5.46, 2.82, 10.2], [4.95, 11.73, 10.85], [4.04, 6.2, 3.57], [7.8, 3.98, 8.03], [8.69, 8.82, 12.26], [5.59, 0.64, 0.54], [9.52, 3.92, 10.81], [10.62, 1.63, 8.97], [1.47, 3.75, 3.82], [9.32, 8.97, 8.31], [0.99, 0.72, 7.82], [5.46, 0.41, 5.36], [0.8, 6.2, 11.6], [0.11, 3.41, 6.5], [6.74, 4.74, 2.76], [7.42, 9.81, 5.75], [10.46, 5.66, 7.39], [3.47, 6.74, 10.1], [10.7, 10.96, 0.77], [3.2, 1.2, 2.88], [5.25, 5.57, 8.48], [4.61, 3.56, 1.2], [8.64, 0.35, 4.83], [0.01, 1.23, 1.51], [0.15, 2.84, 11.28], [11.71, 11.03, 8.47], [12.19, 8.38, 7.02], [2.85, 9.09, 11.83], [10.98, 4.06, 1.29], [1.92, 11.45, 10.19], [3.04, 5.02, 6.3], [7.78, 2.89, 0.41], [7.79, 0.91, 10.28], [8.6, 5.95, 0.29], [1.64, 3.96, 1.03], [11.85, 9.38, 11.1], [11.72, 8.64, 3.75]]}}, "density": {"method": "The volume that VASP's r²SCAN gave after the learned potential's quench.", "known_error": "Against 31 measured amorphous metals it was 3% high on average, and its root-mean-square error in a change was 9%.", "g_per_cm3": 11.6}, "resistivity": {"method": "Calculated by the Kubo–Greenwood formula, in r²SCAN without spin, by our plane-wave PAW DFT code, at 500 eV on a shifted 3×3×3 mesh. The formula's delta function is broadened to a half-width of 0.1 eV at 1/e of its height. The conductivity is averaged over the axes. The structure is VASP's relaxed one, with no thermal motion, so the temperature enters only by the Fermi function. Spin–orbit coupling, localisation beyond the cell, and a real sample's impurities, voids and surfaces are left out.", "known_error": "It narrowly missed our bar on 93 measured amorphous metals with under 40% of Mn, Fe and Co. It was about 10% low on average, and the root-mean-square error of the logarithm was 26% (32% among films), against 53% for one constant. By a split made afterwards, the 71 that are based on transition metals give 21% against 28%, with 83% of clearly different pairs in the right order, where our bar is 85%. All ten that measure over 300 µΩ cm came out at 0.4 to 0.7 of that. Only one of the 93 held nitrogen, and none was a boride or phosphide of an early transition metal.", "at_300_k_microohm_cm": 148.0, "at_other_broadenings_microohm_cm": {"0.05 eV": 146.0, "0.2 eV": 147.0, "0.4 eV": 142.0}, "notes_on_the_results": {"cautions": ["Among the checked alloys that were calculated at 100 to 200 µΩ cm, one constant did as well as this method (22%), so a small difference from another such alloy may not be real."]}}, "density_of_states": {"method": "Our sums over the same levels, in r²SCAN without spin, by our plane-wave PAW DFT code, each broadened by exp(−x²/s²) with s = 0.15 eV, and counting both spins.", "known_error": "It wasn't checked against measurements. A measured Sommerfeld coefficient is larger than the bare one, by the electrons' coupling to vibrations and spins.", "at_the_fermi_level_per_ev_and_atom": 0.88}, "run_times": ["r²SCAN ground state and Kubo–Greenwood sums in our DFT code (100 atoms): 374 s on 16 vCPUs (AMD EPYC)."]}